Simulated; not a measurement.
{"formula": "RbAlP2S7", "space_group": "C2", "property": "band gap", "method": {"name": "HSE06, without phonons or spin–orbit coupling, but for the values that name the coupling", "program": "dft", "known_error": "In our tests on 150 semiconductors to which it gave 1 to 4 eV, HSE06 missed the measured gap by 0.3 eV on average, and was up to about 1 eV too narrow in ionic ones."}, "structure": {"cell": {"a": 8.555, "b": 9.579, "c": 6.436, "beta": 97.3}, "sites": [["Rb", "2a", 0, 0, 0], ["Al", "2b", 0, 0.596, 0.5], ["P", "4c", 0.2017, 0.2483, 0.5767], ["S", "2b", 0, 0.1165, 0.5], ["S", "4c", 0.1422, 0.4218, 0.7262], ["S", "4c", 0.1608, 0.623, 0.2224], ["S", "4c", 0.1833, 0.7683, 0.6764]], "relaxed_in": "r²SCAN+rVV10", "starting_structure": "a calculated one from the Open Quantum Materials Database"}, "values": {"band_gap_eV": 3.68, "gap_type": "direct", "valence_top_at": "Γ", "conduction_bottom_at": "Γ", "least_direct_gap_eV": 3.68, "band_gap_with_spin_orbit_eV": 3.68}, "ground_state": {"method": "r²SCAN+rVV10", "program": "dft", "energy_above_hull_meV_per_atom": 0, "band_gap_eV": 2.93, "magnetic_order": "none"}, "notes_on_the_results": {"notes": ["Spin–orbit coupling doesn't change the gap in r²SCAN on this structure, and so is taken not to change HSE06's."]}, "run_times": {"this_property": ["HSE06 single point with band energies (11 atoms, 42 k-points, bands at 6 k-points): 19 s on 16 vCPUs (Intel Xeon).", "r²SCAN single point, 2 runs (11 atoms): 12 s (36 k-points) and 29 s (150 k-points) on 4 vCPUs (Intel Xeon).", "r²SCAN single point with band energies (11 atoms, 36 k-points, bands at 100 k-points): 8 s on 16 vCPUs (Intel Xeon).", "r²SCAN single point with band energies, 2 runs (11 atoms, 36 k-points): 17 s (bands at 15 k-points) and 23 s (bands at 31 k-points) on 4 vCPUs (Intel Xeon).", "r²SCAN+SOC single point with band energies (11 atoms, 36 k-points, with a search for the band edges over many further k-points): 25 s on 16 vCPUs (Intel Xeon).", "Together these used 19 vCPU-minutes.", "Of these, the runs added for a study of the band edges with spin–orbit coupling (methods run: r²SCAN, r²SCAN+SOC) used 14 vCPU-minutes.", "A calculation may also rest on runs that weren't added for it."]}}